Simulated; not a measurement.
{"formula": "Sc2ZrMoO8", "space_group": "Cmmm", "property": "refractive index and optical absorption", "method": {"name": "r²SCAN by independent particles, moved to HSE06's gap, without excitons, local fields, phonons or spin–orbit coupling", "program": "dft", "known_error": "In our tests on 54 crystals with direct gaps over 1.2 eV, it missed the refractive index measured below the gap by 3% on average, while Abbe numbers were about a quarter too high, and absorption near the edge was often only half the measured."}, "notes": ["The onsets share the error of HSE06's gap. In our tests on 25 oxides of early transition metals to which it gave 2 to 4 eV, HSE06 missed the measured gap, mostly an edge of absorption, by 0.4 eV on average, and was usually too wide.", "The remaining notes are on the crystal's structure and ground state.", "The gap in r²SCAN is typically 20 to 30% too narrow, by our tests."], "structure": {"cell": {"a": 6.69, "b": 6.839, "c": 6.299}, "sites": [["Sc", "4k", 0, 0, 0.2482], ["Zr", "2b", 0.5, 0, 0], ["Mo", "2c", 0.5, 0, 0.5], ["O", "4g", 0.196, 0, 0], ["O", "4h", 0.2151, 0, 0.5], ["O", "8n", 0, 0.3121, 0.2718]], "relaxed_in": "r²SCAN", "starting_structure": "a calculated one from the Alexandria database"}, "values": {"refractive_index_at_long_wavelengths": 2.28, "electronic_permittivity": 5.18, "refractive_index_at_589_nm": 2.38, "refractive_index_at_589_nm_by_polarisation": {"along a": 2.49, "along b": 2.22, "along c": 2.44}, "birefringence_at_long_wavelengths": 0.23, "birefringence_at_589_nm": 0.268, "abbe_number": 15, "onset_of_direct_absorption_at_1_per_μm_eV": 3.55, "onset_above_band_gap_eV": 0.63, "onset_of_direct_absorption_at_10_per_μm_eV": 3.93, "direct_absorption_at_589_nm_per_μm": 0, "efficiency_of_an_ideal_solar_cell_0.5_μm_thick_by_direct_absorption_percent": 1.6}, "ground_state": {"method": "r²SCAN", "program": "dft", "energy_above_hull_meV_per_atom": 76, "magnetic_order": "none"}, "notes_on_the_results": {"notes": ["Every transition is moved up by 0.99 eV, which makes the least direct gap 2.96 eV, as in HSE06. The band gap in HSE06 is 2.92 eV, and without phonons nothing is absorbed between the two.", "The transition across r²SCAN's least direct gap, at Γ, is forbidden or nearly so: its Kane energy 2|p|²/m is under 0.01 eV. The first transition at that point whose mean Kane energy is 1 eV or more lies 1.48 eV higher.", "Direct absorption that is under 1 per μm, but can still matter in a thick piece, begins at the least direct gap of 2.96 eV.", "Some polarisation reaches 1 per μm at 3.27 eV, and at 3.61 eV all of them do, a spread of 0.34 eV. By axis, it is first reached at 3.60 eV along a, 3.27 eV along b and 3.61 eV along c.", "Up to 10 eV, the mean ε₂, smoothed by 0.1 eV, has peaks of 9.2 at 4.6 eV and 5.7 at 7.2 eV.", "Sunlight (AM1.5G) offers 2.3 mA/cm² above the band gap of 2.92 eV, of which a film 500 nm thick on a mirror, with no reflection at its front, absorbs 0.7. With only the radiative loss of a perfect absorber with that gap, a film's efficiency would be 1.6%."]}, "run_times": {"this_property": ["HSE06 single point with band energies (12 atoms, 64 k-points, bands at 2 k-points): 18 s on 16 vCPUs (AMD EPYC).", "r²SCAN single point with independent-particle optics (12 atoms, 108 k-points, 102 bands, k·p interpolation between the k-points): 58 s on 4 vCPUs (AMD EPYC).", "r²SCAN single point with independent-particle optics (12 atoms, 108 k-points, 1 k-point for the optics, 37 empty bands): 14 s on 4 vCPUs (AMD EPYC).", "Together these used 9.6 vCPU-minutes."]}}